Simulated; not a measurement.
{"material": "amorphous Si₇₃Al₂₇ oxynitride with 20% N", "nominal_atomic_percent": {"Al": 10.02, "N": 12.58, "O": 50.32, "Si": 27.08}, "how_its_cells_were_made": "The learned potential PET-MAD-S 1.6 cooled 6 melts of about 98 atoms (starting temperature 3900 to 4300 K) at 85 to 95 K/ps, with its pressure corrected to DFT's, to 45% of their starting temperature, and then to 300 K in a few ps. VASP, in r²SCAN+rVV10 without spin, then relaxed each glass's atoms and volume at 0 K. Springs kept the hot anions from pairing. So fast a quench leaves more disorder than a real glass has, and the composition may really crystallise or unmix.", "cells": 6, "density": {"method": "The volume that VASP's r²SCAN+rVV10 gave after the learned potential's quench.", "known_error": "It was 4% from the measured density (root mean square) in 45 oxide glasses and dense films.", "g_per_cm3": 2.61}, "thermal_conductivity": {"method": "Calculated by the harmonic theory of Allen and Feldman, in r²SCAN+rVV10 without spin, by our plane-wave PAW DFT code. That relaxed each cell's atoms again at its volume, to 0.003 eV/Å, and found its force constants by perturbation theory, at 500 eV and Γ. They were interpolated to 4×4×4 wavevectors, with the long-ranged forces of the Born charges. A mode's diffusivity sums its couplings to the others by the heat flux, and we gave that sum's delta function a Gaussian's standard deviation of 1.6 to 1.7 meV, which is four spacings of the lower half of the modes. The modes have Bose–Einstein statistics, and the structure is frozen at every temperature. Anharmonicity, the long free paths of sound waves, any electrons' heat and a film's interfaces are left out.", "known_error": "It usually reads low, and it failed its check on films. For about 55 bulk oxide glasses at room temperature, it gave a median 0.8 of the measured value, and 0.65 to 1.1 for eight in ten. About a quarter of those were measured as diffusivities, which we multiplied by our own heat capacities. For 19 oxide and nitride films the median was 0.8 too, but that range was 0.5 to 1.6, and it predicted the changes between one laboratory's films no better than assuming none. In–Zn and In–Ga–Zn oxides read 0.45 to 0.75, and no oxide of Hf or Zr could be checked. Other temperatures are nearly unchecked, and the cold values can be much lower still, as Si₃N₄'s was at 100 K.", "numerical_tests": "In tests on three to fourteen oxide cells each, other k-points, a higher cutoff or HSE06 moved the value at 300 K by under 2%. Twice the atoms moved Al₂O₃'s by 2%, and SiO₂'s by −1 ± 8%. VASP's force constants, with our own sum, agreed within 3% in two cells.", "at_300_k_w_per_m_k": 1.05, "its_standard_error_over_the_cells": 0.03, "by_cell_at_300_k_w_per_m_k": {"1": 1.1, "2": 1.14, "3": 0.95, "4": 1.08, "5": 1.09, "6": 0.945}, "thermal_diffusivity_at_300_k_mm2_per_s": 0.546, "by_temperature_w_per_m_k": {"100 K": 0.454, "150 K": 0.678, "200 K": 0.841, "250 K": 0.961, "300 K": 1.05, "400 K": 1.17, "500 K": 1.25, "600 K": 1.3}}, "minimum_thermal_conductivity": {"method": "Cahill and Pohl's formula, for comparison, with the speeds of sound from Voigt's averages of VASP's r²SCAN+rVV10 elastic constants. For those a learned potential proposed how the ions follow a strain.", "known_error": "For about 75 oxides and nitrides, the value at 300 K was a median 1.0 times the measured one, and 0.7 to 1.6 for eight in ten. Such cells' Young's moduli average about a fifth under the measured ones, so the speeds are probably a tenth low.", "longitudinal_and_transverse_speeds_km_per_s": [7.34, 4.26], "at_300_k_w_per_m_k": 1.3, "at_high_temperature_w_per_m_k": 1.6}, "thermodynamics": {"method": "Our harmonic sums over the same r²SCAN+rVV10 modes of our DFT code, at constant volume.", "known_error": "They weren't checked against measurements. They leave out anharmonicity, expansion, the glass transition and the configurational entropy.", "heat_capacity_j_per_g_k": {"100 K": 0.231, "150 K": 0.388, "200 K": 0.524, "250 K": 0.64, "300 K": 0.736, "400 K": 0.881, "500 K": 0.978, "600 K": 1.04}, "vibrational_entropy_at_300_k_j_per_k_and_mole_of_atoms": 12.8, "zero_point_energy_mev_per_atom": 103.0}, "vibrations": {"method": "Our sums over the same harmonic r²SCAN+rVV10 modes and Allen–Feldman diffusivities of our DFT code, with the cells pooled. A participation ratio is 1 where all atoms share a mode's energy equally.", "known_error": "They weren't checked against measurements. In four cells of various glasses, VASP's wavenumbers agreed within about 5 cm⁻¹ (root mean square). So small a cell describes the lowest band poorly, and overstates a localised mode's participation ratio.", "columns": ["per cent of the modes", "their mean diffusivity in mm²/s", "per cent of the conductivity at 300 K", "their mean participation ratio at Γ", "per cent of the infrared intensity at Γ, by the Born charges of every cell"], "by_wavenumber_per_cm": {"0 to 100": [3.2, 1.151, 11.2, 0.43, 0.1], "100 to 200": [11.1, 0.768, 25.1, 0.49, 0.6], "200 to 300": [13.0, 0.65, 23.2, 0.47, 2.1], "300 to 400": [13.3, 0.53, 17.3, 0.49, 5.2], "400 to 500": [11.2, 0.4, 9.6, 0.46, 7.4], "500 to 600": [7.6, 0.36, 4.9, 0.39, 6.2], "600 to 700": [7.1, 0.332, 3.4, 0.35, 6.6], "700 to 800": [7.9, 0.255, 2.4, 0.29, 9.5], "800 to 900": [6.6, 0.165, 1.0, 0.2, 13.3], "900 to 1000": [5.4, 0.16, 0.6, 0.14, 17.8], "1000 to 1100": [7.3, 0.218, 0.8, 0.18, 19.6], "1100 to 1200": [5.0, 0.281, 0.6, 0.15, 9.4], "1200 to 1300": [1.2, 0.17, 0.1, 0.05, 2.2]}}, "dielectric_response": {"method": "Perturbation theory in r²SCAN+rVV10 by our DFT code, on a shifted 2×2×2 mesh, with the ions' part from the harmonic modes at Γ. One soft mode can dominate that part in a cell, so these are medians over every cell.", "known_error": "These weren't themselves checked against measurements. In 356 oxide cells both constants were a median 2% above those of a method in VASP, whose static constant erred by about 25% against measured oxides. That one was 1.6 to 1.8 times too high for five of nine films with much La or Zr, and only 0.4 to 0.6 of the four highest measured constants, those of Nb₂O₅, SrTa₂O₆, LaLuO₃ and a bismuth borate.", "electronic_dielectric_constant": 2.66, "static_dielectric_constant": 5.5, "mean_born_charges_e": {"Al": 2.7, "N": -2.06, "O": -1.74, "Si": 3.19}}, "run_times": ["r²SCAN+rVV10 relaxation, perturbation theory with a field and Allen–Feldman sums in our DFT code, 6 runs (97 to 100 atoms): 275 to 382 s each on 16 vCPUs (AMD EPYC)."]}